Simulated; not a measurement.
{"formula": "Ba6As2NBr3", "space_group": "C2/m", "property": "effective masses", "method": {"name": "r²SCAN+rVV10 without spin–orbit coupling or phonons, as the bare bands' conductivity masses, averaged over each edge's carriers at 300 K", "program": "The DFT code and BoltzTraP2 26.3.1", "known_error": "We have no test on bands as narrow as its holes', whose masses depend strongly on the functional, and whose real carriers often hop as small polarons, while in our tests the electrons' masses of 12 semiconductors were 8% off HSE06's."}, "notes": ["A carrier's mass is the harmonic mean over directions.", "The distance to the next band is the least at one k-point, among the states within 0.1 eV of the edge.", "Coordinates of k are in the reciprocal axes of the conventional cell.", "The remaining notes are on the crystal's structure and ground state.", "The gap in r²SCAN+rVV10 is typically 20 to 30% too narrow, by our tests."], "values": {"electron_mass_mₑ": 0.6, "electron_masses_by_direction_mₑ": {"at 3° from [101]": 0.52, "along b": 0.62, "along [10−1]": 0.7}, "electron_density_of_states_mass_mₑ": 1.1, "effective_density_of_conduction_states_at_300_K_per_cm3": 2.8e+19, "conduction_bottom_at": "zone-boundary point k = (0, 1, 0)", "distance_to_the_next_conduction_band_eV": 0.31, "hole_mass_mₑ": 4.8, "hole_masses_by_direction_mₑ": {"at 11° from a": 3.2, "along b": 4.0, "at 11° from the normal to the ab plane": 17}, "hole_density_of_states_mass_mₑ": 6.5, "effective_density_of_valence_states_at_300_K_per_cm3": 4.2e+20, "valence_top_at": "near k = (0.62, 0, −0.47)", "distance_to_the_next_valence_band_eV": 0.0}, "structure": {"cell": {"a": 7.863, "b": 13.63, "c": 8.267, "beta": 108.7}, "sites": [["Ba", "4i", 0.2292, 0, 0.7959], ["Ba", "8j", 0.2198, 0.1505, 0.2066], ["As", "4g", 0, 0.3336, 0], ["N", "2a", 0, 0, 0], ["Br", "2d", 0, 0.5, 0.5], ["Br", "4h", 0, 0.1716, 0.5]], "relaxed_in": "r²SCAN+rVV10", "starting_structure": "a calculated one from the Alexandria database"}, "ground_state": {"method": "r²SCAN+rVV10", "program": "dft", "energy_above_hull_meV_per_atom": 32, "magnetic_order": "none"}, "run_times": {"this_property": ["r²SCAN+rVV10 single point with band energies, 5 runs (12 atoms, 3×3×3 k-mesh): from 5 s (bands at 46 k-points) to 20 s (bands at 320 k-points) on 16 vCPUs, summing to 78 s.", "r²SCAN+rVV10 single point with band energies (12 atoms, 3×3×3 k-mesh, bands at 1 k-point): 12 s on 4 vCPUs (Intel Xeon).", "BoltzTraP2, band interpolation and Boltzmann transport (12 atoms, 8 bands, 552 irreducible k-points): 5 s on 4 vCPUs (AMD EPYC).", "Together these used 22 vCPU-minutes."]}}